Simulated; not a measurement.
{"fragment": "Al(CH3)2Cl", "formula": "AlC2H6Cl", "covered_by": "CH3*, 7 in the cell, or 7.5 a nm²", "face": "NiAl(110)", "about": "Part of a network of reactions for the thermal atomic layer deposition of NiAl on itself. The slab was cut from the crystal at rev-vdW-DF2's lattice (a = 2.881 Å), and is 6.2 Å thick, with its lowest 50% of atoms held and Al and Ni outermost. In rev-vdW-DF2 it had the lowest surface energy of 8 endings of 5 low-index faces that aren't polar, each in its smallest cell, at chemical potentials midway between those of the film's equilibria with its two neighbouring solids. In rev-vdW-DF2's tests of this slab with Cl, CO and an adatom, a finer k-mesh than the energies' moved an energy of adsorption by up to 0.02 eV (1.2%), a wider cell (where the site was the same) by 0.01 eV (1.1%), and more held layers by 0.04 eV (2.9%), where the percentages are of those energies' mean size.", "method": "Plane-wave PAW DFT in our DFT code. rev-vdW-DF2 made the structures and vibrations, from starts that learned potentials proposed, and r²SCAN+rVV10, optB88-vdW and RPBE are single points on those structures. optB88-vdW is close kin to rev-vdW-DF2, so their agreement shows little. RPBE has no dispersion, so it binds large fragments too weakly, to the slab and to each other. A star marks what is adsorbed. Energies are electronic, with no zero-point energy unless they say so. PET-MAD ran with D3 dispersion. The slab is Al32Ni32, with its lowest 32 atoms held, in a cell of 0.94 nm² by 25 Å, with a dipole correction. Its k-mesh is 2×2 shifted for structures and 3×3 for energies, which are extrapolated from a Gaussian smearing of 0.2 eV. Each energy had a search for lower electronic states. rev-vdW-DF2's also tested for a magnet, and the other methods have spin only where it found one. In a bond or a structure the slab's atoms are marked (s) and the layer's (l), and z is from the slab's highest atom under the layer alone. Atoms count as bonded within 1.22 times the sum of their covalent radii plus 0.1 Å, and hollows of different stacking aren't told apart. Wavenumbers are with the slab held still, so by the reduced mass the stretch of a bond to one of its atoms is too low, by up to about half where that atom is much the lighter. The layer is held still too, so the stretch of a heavy atom's bond to one of its light atoms can be several times too low. The layer's copies are spectators, and whatever the equation names is added to them. Every structure has that same count, which stay whole on the slab but are arranged anew, and its energy is taken against the layer alone, as its own search arranged it, which needn't be the lowest way. What is added can squeeze the spectators into the rest of a small cell, which can cost more than on a wide face at this coverage. Only a metal atom that is added, bare or in a complex, may bond to spectators, and not if one of its ligands is their like. Any other bond to one counts as another species, and so as another step. Whether such a layer would form, or last at a process's temperature, isn't tested here.", "the_layer_alone_in_rev-vdW-DF2": {"copies_by_their_bonds": {"C to 1 Al and 2 Ni": 4, "C to 1 Al": 3}}, "known_errors": ["Against 9 binding energies of H, O and small molecules on Ru, Rh and Ir, derived from measurements, the mean absolute error was 0.33 eV (29% of the mean size) in rev-vdW-DF2, 0.49 (43%) in r²SCAN+rVV10, 0.33 (29%) in optB88-vdW and 0.29 (25%) in RPBE. In rev-vdW-DF2, all of them were too strong. RPBE's error is mostly that of NH₃ and two alkanes, which it binds too weakly or not at all. In rev-vdW-DF2, 7 differences between them of over 0.2 eV (0.61 on average) were 25% off, and 100% had the right sign. So rev-vdW-DF2 missed our pass mark (0.2 eV and 25%, with differences under 50% off and 85% right in sign). Trends between faces are barely tested. No measured case had a halogen, a precursor or a large ligand, or was on Mo or a compound.", "In all 26 whole reactions that were checked against tabulated enthalpies (of metal halides, carbonyls and RuO₄), all four methods put the way from the gaseous precursor to the film too far uphill, by a mean 1.6 to 1.9 eV a molecule (47% to 57% of the mean size). Their spread doesn't show this error, and how it's shared among the steps is unknown.", "That check is of clean faces. Among spectators only two values were checked, water's binding among O on Ru and CO's barrier to burning among O on Rh (with 0.44 of a layer, against the measured 0.5), and the mean absolute error was 0.18 eV (20% of the mean size) in rev-vdW-DF2, 0.33 (37%) in r²SCAN+rVV10, 0.18 (21%) in optB88-vdW and 0.27 (30%) in RPBE. These are too few for a pass.", "A lower arrangement may exist. A fragment that is no step's reactant has seldom had such a start.", "Of 161 random states and tops on covered faces, a search twice as long from another seed found one lower by over 0.1 eV for 29 (18%), by 1.12 eV at most, and only a higher one for 25. It found one for 1 of the 2 that had none.", "In 14 random cases with no spin in the narrower cells, VASP's r²SCAN+rVV10 gave the saddles' heights over their two ends within 0.008 eV of this program's on average (1.0% of their mean size), and 0.04 eV at worst."], "search": "The learned potential PET-MAD relaxed 56 starts, and then 48 changes to the lowest. The starts brought the free molecule down onto the layer or into a hole in it, or took its poses from the clean face, so a lower form may lie behind a barrier. Some were set aside, as it bonded to a spectator (17 starts). Another learned potential relaxed the lowest again. DFT relaxed 5 of the proposed structures.", "reaction": "Al(CH3)2Cl(g) → Al(CH3)2Cl*", "its_energy_eV": {"covered": {"rev-vdW-DF2": -0.55, "r²SCAN+rVV10": -0.6, "optB88-vdW": -0.71, "RPBE": 0.25, "range": "0.96 eV, 182% of their mean size (0.16 eV without RPBE)", "signs": "differ, but only by RPBE's"}, "clean": {"rev-vdW-DF2": -1.16, "r²SCAN+rVV10": -1.28, "optB88-vdW": -1.21, "RPBE": -0.26}}, "rise_from_the_clean_face_eV": {"rev-vdW-DF2": 0.61, "r²SCAN+rVV10": 0.68, "optB88-vdW": 0.5, "RPBE": 0.51, "range": "0.18 eV, 31% of their mean size (0.18 eV without RPBE)", "signs": "agree"}, "in_rev-vdW-DF2": {"bonded": "it lies clear of the slab", "bonded_on_the_clean_face": "Al to 1 Al and 1 Ni; Cl to 1 Al", "bonds_to_the_slab_Å": "none, and the nearest contact is 3.04 Å", "own_bonds_Å": {"Al1–C2": 1.95, "Al1–C6": 1.96, "Al1–Cl10": 2.15}, "bader_charge_e": -0.03, "bader_charges_e": {"Al1": 2.26, "C2": -0.73, "C6": -0.73, "Cl10": -0.82}, "work_function_eV": {"the_layer_alone": 4.01, "with_it": 4.31}, "wavenumbers_cm-1": "34 36 42 56 72 93 105 114 159 168 172 422 573 582 629 673 698 723 1177 1188 1389 1395 1399 1403 2903 2930 2974 2997 3012 3015", "to_the_nearest_spectators_Å": ["H3–H(l) 2.41", "H9–H(l) 2.43", "H5–H(l) 2.52"], "structure_Å": "Al1 0.00 0.00 4.20; C2 -1.84 0.26 4.80; H3 -2.31 1.15 4.36; H4 -1.86 0.39 5.89; H5 -2.47 -0.62 4.57; C6 1.32 1.35 3.70; H7 1.82 1.09 2.75; H8 2.11 1.41 4.47; H9 0.88 2.36 3.59; Cl10 0.86 -1.94 4.53; H(l) -1.65 2.48 2.46; H(l) 1.35 3.79 1.68; H(l) -3.80 -0.88 2.46"}, "notes": ["Al(CH3)2Cl* is bound differently on the clean face (Al to 1 Al and 1 Ni; Cl to 1 Al), so the two faces' values are of unlike states."], "doubts": ["Some of these results are doubtful; see the notes after them."], "notes_on_the_results": {"doubts": ["In rev-vdW-DF2 2 of 5 starts of Al(CH3)2Cl* didn't stay as they were. The lowest of those bonded to a spectator, or changed or pushed off one, 0.12 eV below the given state, which may be short-lived."]}, "run_times": ["a search for a fragment's layers with the learned potential PET-MAD (128 atoms): 3,520 s on 16 vCPUs (AMD EPYC).", "anneals by molecular dynamics, and relaxations with a learned potential, and not DFT (92 atoms): 120 s on one shared H100.", "relaxations with a learned potential, and not DFT, 2 runs (92 to 102 atoms): 2 to 3 s each on one shared H100.", "rev-vdW-DF2 relaxation of a slab in our DFT code, 10 runs (92 to 102 atoms): 35 to 155 s each on 16 vCPUs (AMD EPYC, Intel Xeon).", "rev-vdW-DF2 single point on a slab in our DFT code, with a search for lower electronic states, 7 runs (92 to 102 atoms): 59 to 428 s each on 16 vCPUs (AMD EPYC, Intel Xeon).", "a search for a fragment's poses with the learned potential PET-MAD (74 atoms): 633 s on 16 vCPUs (AMD EPYC).", "a search for a fragment's poses among spectators with the learned potential PET-MAD (102 atoms): 833 s on 16 vCPUs (AMD EPYC).", "r²SCAN+rVV10 single point on a slab in our DFT code, with a search for lower electronic states, 4 runs (92 to 102 atoms): 142 to 382 s each on 16 vCPUs (Intel Xeon).", "optB88-vdW single point on a slab in our DFT code, with a search for lower electronic states, 4 runs (92 to 102 atoms): 39 to 138 s each on 16 vCPUs (AMD EPYC, Intel Xeon).", "RPBE single point on a slab in our DFT code, with a search for lower electronic states, 4 runs (92 to 102 atoms): 32 to 38 s each on 16 vCPUs (AMD EPYC).", "rev-vdW-DF2 force constants of an adsorbate by finite differences in our DFT code, 2 runs (102 atoms): 623 to 953 s each on 16 vCPUs (Intel Xeon).", "rev-vdW-DF2 relaxation with a molecule's height held in our DFT code, with the learned potential PET-MAD choosing the steps, 2 runs (102 atoms): 174 to 360 s each on 16 vCPUs (AMD EPYC)."]}